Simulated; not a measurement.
{"series": "Core levels after adsorption of the compounds MCl3 on α-cristobalite SiO₂(101) with 2.4 OSiMe₃ and 2.4 OH per nm²", "what_changes": "the central atom M", "about": "These values are gathered from the members' own records, and the series may have further members that aren't given here. A pair of members is compared in the methods that have both. The methods disagree on it if two put it in opposite orders, each by more than any stated margin, and it's otherwise too close to tell if one is within that margin. Signs are counted likewise. A percentage is null where the mean size is within the margin. Agreement between methods doesn't show that they're right.", "quantities": [{"quantity": "shift of the named atom's line from the free molecule's, in eV", "methods_and_checks": ["Plane-wave PAW DFT in VASP 6.6.1, as the difference of total energies with and without a core hole, corrected on a surface for the hole's periodic images. Each functional takes the same structure, which r²SCAN+rVV10 in our DFT code relaxed, mostly from a learned potential's proposal. Each element's binding energies are tied to one measured line, so the functionals' agreement on their size shows little, and it's their changes between members that test them. The runs have a frozen core, and on our test molecules r²SCAN's 2p shifts of Al, Si, P and S were on average 6 to 7% larger than all-electron PySCF's, by up to 0.6 eV, and some metals' were off by as large a share or more. A small shift whose initial- and final-state parts nearly cancel can be off by a larger one. A member with unlike atoms of an element gives the sort that its note names. Unless the quantity names an element, that atom can be of another element from one member to the next, as the one that binds comes first. Outside metals each face has its own zero, its vacuum level, so a change of binding energy between faces includes that of their potentials, and spectra wouldn't show it as it stands. Members can differ in their site and coverage, and their own records have the known errors."], "members": [{"member": "BCl3", "note": "1s of B in BCl3, bonded to 3 Cl, and to O of the surface; counted from free BCl3's B bonded to 3 Cl; its sort is unchecked against measurements", "r²SCAN": -1.62, "HSE06": -1.69, "PBEsol": -1.66}, {"member": "AlCl3", "note": "2p3/2 of Al in AlCl3, bonded to 3 Cl, and to O of the surface; counted from free AlCl3's Al bonded to 3 Cl; its sort is unchecked against measurements", "r²SCAN": -2.31, "HSE06": -2.36, "PBEsol": -2.38}, {"member": "InCl3", "note": "3d5/2 of In in InCl3, bonded to 3 Cl, and to O of the surface; counted from free InCl3's In bonded to 3 Cl; its sort is unchecked against measurements", "r²SCAN": -2.19, "HSE06": -2.21, "PBEsol": -2.25}], "agreement": {"margin": 0.1, "all methods": {"on_each_member's_sign": {"agree": 3, "disagree": 0}, "on_each_pair's_order": {"agree": 3, "disagree": 0}}, "HSE06 against r²SCAN": {"on_each_member's_sign": {"agree": 3, "disagree": 0}, "on_each_pair's_order": {"agree": 3, "disagree": 0}, "mean_difference": -0.0467, "mean_absolute_difference_as_percent_of_the_mean_size": 2.3, "mean_absolute_difference_in_changes_between_members_as_percent_of_their_mean_size": 7.2}, "PBEsol against r²SCAN": {"on_each_member's_sign": {"agree": 3, "disagree": 0}, "on_each_pair's_order": {"agree": 3, "disagree": 0}, "mean_difference": -0.0567, "mean_absolute_difference_as_percent_of_the_mean_size": 2.8, "mean_absolute_difference_in_changes_between_members_as_percent_of_their_mean_size": 4.3}}}, {"quantity": "Cl 2p3/2 binding energy from the clean face's vacuum level, in eV", "methods_and_checks": ["Plane-wave PAW DFT in VASP 6.6.1, as the difference of total energies with and without a core hole, corrected on a surface for the hole's periodic images. Each functional takes the same structure, which r²SCAN+rVV10 in our DFT code relaxed, mostly from a learned potential's proposal. Each element's binding energies are tied to one measured line, so the functionals' agreement on their size shows little, and it's their changes between members that test them. The runs have a frozen core, and on our test molecules r²SCAN's 2p shifts of Al, Si, P and S were on average 6 to 7% larger than all-electron PySCF's, by up to 0.6 eV, and some metals' were off by as large a share or more. A small shift whose initial- and final-state parts nearly cancel can be off by a larger one. A member with unlike atoms of an element gives the sort that its note names. Unless the quantity names an element, that atom can be of another element from one member to the next, as the one that binds comes first. Outside metals each face has its own zero, its vacuum level, so a change of binding energy between faces includes that of their potentials, and spectra wouldn't show it as it stands. Members can differ in their site and coverage, and their own records have the known errors."], "members": [{"member": "BCl3", "note": "2p3/2 of Cl in BCl3, bonded to B; its sort is unchecked against measurements", "r²SCAN": 204.29, "HSE06": 204.27, "PBEsol": 204.26}, {"member": "AlCl3", "note": "2p3/2 of Cl in AlCl3, bonded to Al; its sort is unchecked against measurements", "r²SCAN": 204.16, "HSE06": 204.13, "PBEsol": 204.14}, {"member": "GaCl3", "note": "2p3/2 of Cl in GaCl3, bonded to Ga; its sort is unchecked against measurements", "r²SCAN": 204.24, "HSE06": 204.22, "PBEsol": 204.22}, {"member": "InCl3", "note": "2p3/2 of Cl in InCl3, bonded to In; its sort is unchecked against measurements", "r²SCAN": 204.01, "HSE06": 203.99, "PBEsol": 203.99}], "agreement": {"margin": 0.1, "all methods": {"on_each_member's_sign": {"agree": 4, "disagree": 0}, "on_each_pair's_order": {"agree": 4, "disagree": 0, "too_close_to_tell": 2}}, "HSE06 against r²SCAN": {"on_each_member's_sign": {"agree": 4, "disagree": 0}, "on_each_pair's_order": {"agree": 4, "disagree": 0, "too_close_to_tell": 2}, "mean_difference": -0.0225, "mean_absolute_difference_as_percent_of_the_mean_size": 0.0, "mean_absolute_difference_in_changes_between_members_as_percent_of_their_mean_size": 3.3}, "PBEsol against r²SCAN": {"on_each_member's_sign": {"agree": 4, "disagree": 0}, "on_each_pair's_order": {"agree": 4, "disagree": 0, "too_close_to_tell": 2}, "mean_difference": -0.0225, "mean_absolute_difference_as_percent_of_the_mean_size": 0.0, "mean_absolute_difference_in_changes_between_members_as_percent_of_their_mean_size": 3.3}}}, {"quantity": "shift from the substrate's own line, of a surface atom that the species has changed, in eV", "methods_and_checks": ["Plane-wave PAW DFT in VASP 6.6.1, as the difference of total energies with and without a core hole, corrected on a surface for the hole's periodic images. Each functional takes the same structure, which r²SCAN+rVV10 in our DFT code relaxed, mostly from a learned potential's proposal. Each element's binding energies are tied to one measured line, so the functionals' agreement on their size shows little, and it's their changes between members that test them. The runs have a frozen core, and on our test molecules r²SCAN's 2p shifts of Al, Si, P and S were on average 6 to 7% larger than all-electron PySCF's, by up to 0.6 eV, and some metals' were off by as large a share or more. A small shift whose initial- and final-state parts nearly cancel can be off by a larger one. A member with unlike atoms of an element gives the sort that its note names. Unless the quantity names an element, that atom can be of another element from one member to the next, as the one that binds comes first. Outside metals each face has its own zero, its vacuum level, so a change of binding energy between faces includes that of their potentials, and spectra wouldn't show it as it stands. Members can differ in their site and coverage, and their own records have the known errors."], "members": [{"member": "BCl3", "note": "1s of surface O bonded to H and Si, and to B of the species; its sort is unchecked against measurements", "r²SCAN": 2.49, "HSE06": 2.52, "PBEsol": 2.4}, {"member": "AlCl3", "note": "1s of surface O bonded to H and Si, and to Al of the species; its sort is unchecked against measurements", "r²SCAN": 2.43, "HSE06": 2.44, "PBEsol": 2.29}, {"member": "GaCl3", "note": "1s of surface O bonded to H and Si, and to Ga of the species; its sort is unchecked against measurements", "r²SCAN": 2.0, "HSE06": 2.01, "PBEsol": 1.88}, {"member": "InCl3", "note": "1s of surface O bonded to H and Si, and to In of the species; its sort is unchecked against measurements", "r²SCAN": 1.76, "HSE06": 1.78, "PBEsol": 1.64}], "agreement": {"margin": 0.1, "all methods": {"on_each_member's_sign": {"agree": 4, "disagree": 0}, "on_each_pair's_order": {"agree": 5, "disagree": 0, "too_close_to_tell": 1}}, "HSE06 against r²SCAN": {"on_each_member's_sign": {"agree": 4, "disagree": 0}, "on_each_pair's_order": {"agree": 5, "disagree": 0, "too_close_to_tell": 1}, "mean_difference": 0.0175, "mean_absolute_difference_as_percent_of_the_mean_size": 0.8, "mean_absolute_difference_in_changes_between_members_as_percent_of_their_mean_size": 2.7}, "PBEsol against r²SCAN": {"on_each_member's_sign": {"agree": 4, "disagree": 0}, "on_each_pair's_order": {"agree": 5, "disagree": 0, "too_close_to_tell": 1}, "mean_difference": -0.118, "mean_absolute_difference_as_percent_of_the_mean_size": 5.4, "mean_absolute_difference_in_changes_between_members_as_percent_of_their_mean_size": 5.7}}}]}